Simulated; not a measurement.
{"formula": "CsYCu2P2", "space_group": "P-3m1", "property": "relaxed structure and formation energy", "method": {"name": "r²SCAN", "program": "dft", "known_error": "On compounds other than oxides and halides in our tests, it missed measured formation enthalpies by 0.06 eV per atom and volumes by 1.6% on average. Its competing phases and elements may have used any of our builds. Put on one zero, their energies agreed within 0.13 meV per atom in nine of ten, but about one magnetic run in fifty ended in another state."}, "notes": ["A learned potential took the relaxation's first steps, and DFT finished it. No distortion of lower symmetry was looked for, except any that an order of spins or orbitals brings, so the crystal may be unstable against one.", "The hull is built from a list of measured and predicted phases of these elements, in the same method. Most of those were relaxed by a learned potential and then loosely by DFT, which in a few left the potential's cell as it was.", "In our tests the cohesive energies of 22 transition metals missed by 0.4 eV per atom on average, and a compound carries its elements' errors in proportion.", "The states at the Fermi level are averaged over about 0.1 eV.", "Our list of phases has no other structure of this formula, so none was compared."], "structure": {"cell": {"a": 4.009, "c": 9.428}, "sites": [["Cs", "1a", 0, 0, 0], ["Y", "1b", 0, 0, 0.5], ["Cu", "2d", "1/3", "2/3", 0.3004], ["P", "2d", "1/3", "2/3", 0.6907]], "relaxed_in": "r²SCAN", "before_relaxation": {"source": "a calculated one from the Alexandria database", "space_group": "P-3m1", "cell": {"a": 4.044, "c": 9.422}, "sites": [["Cs", "1a", 0, 0, 0], ["Y", "1b", 0, 0, 0.5], ["Cu", "2d", "1/3", "2/3", 0.3007], ["P", "2d", "1/3", "2/3", 0.6898]]}}, "values": {"formation_energy_eV_per_atom": -0.839, "energy_above_hull_meV_per_atom": 0, "cohesive_energy_eV_per_atom": 4.07, "band_gap_eV": 0.0, "states_at_fermi_level_per_eV_per_atom": 0.12, "unenhanced_sommerfeld_coefficient_mJ_per_K2_per_mol_of_atoms": 0.29, "density_g_per_cm3": 5.2, "volume_Å3_per_atom": 21.87, "magnetic_order": "none", "dimensions_of_bonding": 3, "is_polar": false, "nearest_neighbours_Å": {"Cu–P": 2.32, "Y–P": 2.93, "Cs–Cu": 3.66}, "neighbours": {"Cs": "6 Cu at 3.66 Å, 6 P at 3.72 Å and 6 Cs at 4.01 Å", "Y": "6 P at 2.93 Å and 6 Cu at 2.98 Å [YP₆ octahedron, angles 86 to 94°]", "Cu": "3 P at 2.32 Å, 3 Y at 2.98 Å and 3 Cs at 3.66 Å [CuP₃ trigonal plane]", "P": "3 Cu at 2.32 Å, 3 Y at 2.93 Å and 3 Cs at 3.72 Å"}, "lowest_mixture_of_other_formulas": [{"formula": "YP", "space_group": "Fm-3m", "share_of_atoms": 0.333, "formation_energy_eV_per_atom": -1.872, "structure_is_from": "the Materials Project"}, {"formula": "Cs3Cu3P2", "space_group": "R-3m", "share_of_atoms": 0.267, "formation_energy_eV_per_atom": -0.385, "structure_is_by_analogy": true}, {"formula": "Cu", "share_of_atoms": 0.233}, {"formula": "Cs2P3", "space_group": "Fmmm", "share_of_atoms": 0.167, "formation_energy_eV_per_atom": -0.614, "structure_is_from": "the Materials Project"}], "energy_above_that_mixture_meV_per_atom": -10}, "notes_on_the_results": {"notes": ["Through its 6 P, Y shares edges with 6 Y and 6 Cu, and corners with 6 Cu. Through its 3 P, Cu shares edges with 3 Y, and corners with 3 Y and 6 Cu (Cu–P–Cu 120°). That count leaves out Cs.", "The formation energy is relative to bcc Cs, hcp Y (ferromagnetic in r²SCAN, unlike the real metal; the moments lower that metal by about 40 meV per Y atom), fcc Cu and black P (measured enthalpies usually start from red P or else from white P, which lies higher).", "The relaxed crystal is itself among the listed phases, one from Alexandria.", "No lower state came from starting with parallel spins.", "Its electrons could fill whole bands, but these overlap the next by at least 0.76 eV."]}, "run_times": {"relaxation_and_ground_state": ["The learned potential PET-MAD, first guess at the structure, which DFT may not use (6 atoms): 11 s on 4 vCPUs (AMD EPYC).", "r²SCAN single point, 5 runs (6 atoms): from 9 s (72 k-points, spin-polarised) to 15 s (882 k-points) on 4 vCPUs (Intel Xeon), summing to 56 s.", "r²SCAN relaxation (6 atoms, 324 k-points, 5 steps): 28 s on 4 vCPUs (Intel Xeon).", "r²SCAN relaxation (6 atoms, 882 k-points, 4 steps): 11 s on 16 vCPUs (Intel Xeon).", "r²SCAN single point with band energies (6 atoms, 450 k-points, bands at 206 k-points): 23 s on 4 vCPUs (Intel Xeon).", "Together these used 11 vCPU-minutes."]}}